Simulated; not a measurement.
{"formula": "LuVO4", "space_group": "I4_1/a", "property": "lattice thermal conductivity", "of": {"temperature_K": 300}, "method": {"name": "the phonons' Boltzmann equation with three-phonon, four-phonon and isotope scattering, and wave-like tunnelling between branches, on forces from r²SCAN", "program": "The DFT code, phono3py 4.13 and FourPhonon 1.3, with our own scripts for the force constants", "known_error": "In our test of r²SCAN near 300 K on 44 crystals that are bonded in three dimensions, it lay typically 13% above single crystals' measured values and 50% above polycrystals', and one in ten was off by a factor of 2."}, "notes": ["The crystal is taken as perfectly ordered, and any mixing of its elements on one kind of site, as in a solid solution, would usually lower the conductivity, and greatly if their masses differ widely.", "The conductivity is a mean over directions, for the perfect lattice as it is at 0 K, whether or not that survives to this temperature.", "The force constants were fitted to the forces in 118 randomly displaced supercells, with Born charges found by perturbation theory with r²SCAN.", "The strongest bonds set the cubic forces' share, which says little of a loosely held atom.", "The carriers' medians are weighted by the heat that each mode carries, and that of the free path needn't be the product of the other two. These medians follow whichever modes still carry the heat, so more scattering can raise them.", "Branches are counted from the lowest at each wavevector.", "The phonons' mesh has 810 wavevectors, and a listed mode's share of the heat is that of all its equivalent wavevectors together. The modes nearest Γ also stand for the longer waves that the mesh misses, so their shares, and those of the lowest frequencies, depend on the mesh.", "Tunnelling between branches is in the conductivity, and is left out of the shares of the heat and of the medians. Tunnelling isn't calculated again for any figure in grains, with one isotope or without four-phonon scattering.", "The grains' walls are taken to scatter every phonon.", "Wavevectors q are in the reciprocal axes of the conventional cell.", "The remaining notes are on the crystal's structure and ground state.", "A real form can lie above another if it is made at high pressure or temperature. DFT can also misrank two forms, as r²SCAN puts rutile above anatase, and hcp Co above bcc.", "In our tests on thirteen oxides of pentavalent V, the gap in r²SCAN was from 13% narrower than the measured one to 30% wider, and more often wider."], "values": {"conductivity_W_per_m_K": 6.3, "conductivity_by_axis_W_per_m_K": {"a": 6.7, "b": 6.7, "c": 5.4}, "isotopically_pure_conductivity_W_per_m_K": 6.3, "conductivity_in_100_nm_grains_W_per_m_K": 4.3, "lattice_thermal_diffusivity_mm2_per_s": 2.3, "isochoric_heat_capacity_MJ_per_m3_K": 2.71, "heat_carriers": {"median_free_path_nm": 34, "median_speed_km_per_s": 2.9, "median_lifetime_ps": 9.9, "percent_of_heat_capacity_that_carries_half_the_heat": 0.89}, "frequency_below_which_heat_is_carried_cm-1": {"50%": 63, "90%": 256}, "percent_of_heat_by_frequency_cm-1": {"0 to 50": 38, "50 to 100": 35, "100 to 150": 9, "150 to 200": 4, "200 to 250": 4, "250 to 300": 3, "300 to 350": 2, "350 to 400": 2, "over 400": 4}, "percent_of_heat_by_branch": {"1": 25, "2": 27, "3": 23, "4": 2, "5": 2, "6": 2, "7 to 36": 18}, "modes_that_carry_the_most_heat": [{"branch": 3, "at": "q = (1/9, 0, 0)", "equivalent_wavevectors": 4, "frequency_cm-1": 47, "speed_km_per_s": 6.2, "lifetime_ps": 32, "percent_of_heat": 6.3}, {"branch": 2, "at": "q = (1/9, 0, 0)", "equivalent_wavevectors": 4, "frequency_cm-1": 23, "speed_km_per_s": 3.9, "lifetime_ps": 58, "percent_of_heat": 4.5}, {"branch": 3, "at": "q = (1/9, 0, 1/5)", "equivalent_wavevectors": 8, "frequency_cm-1": 56, "speed_km_per_s": 5.6, "lifetime_ps": 13, "percent_of_heat": 3.4}, {"branch": 1, "at": "q = (1/9, 0, 1/5)", "equivalent_wavevectors": 8, "frequency_cm-1": 28, "speed_km_per_s": 3.0, "lifetime_ps": 42, "percent_of_heat": 3.1}, {"branch": 2, "at": "q = (1/9, 1/9, 0)", "equivalent_wavevectors": 4, "frequency_cm-1": 33, "speed_km_per_s": 3.8, "lifetime_ps": 49, "percent_of_heat": 2.9}, {"branch": 2, "at": "q = (1/9, 0, 1/5)", "equivalent_wavevectors": 8, "frequency_cm-1": 32, "speed_km_per_s": 3.3, "lifetime_ps": 33, "percent_of_heat": 2.9}, {"branch": 3, "at": "q = (0, 0, 1/5)", "equivalent_wavevectors": 2, "frequency_cm-1": 35, "speed_km_per_s": 5.6, "lifetime_ps": 44, "percent_of_heat": 2.7}, {"branch": 2, "at": "q = (1/9, 1/9, 1/5)", "equivalent_wavevectors": 8, "frequency_cm-1": 40, "speed_km_per_s": 3.2, "lifetime_ps": 25, "percent_of_heat": 1.9}], "heat_capacity_weighted_anharmonic_linewidth_percent_of_frequency": 1.8, "cubic_forces_at_classical_thermal_displacements_percent_of_harmonic": 14, "four_phonon_percent_of_heat_carrying_phonons_scattering": 3, "tunnelling_percent_of_conductivity": 6}, "measured": ["Measured on LuVO4 (I41/amd): thermal conductivity 8 W/(m K) (single crystal, along c, undoped, approximate literature average).", "Measured on LuVO4 (zircon type, I41/amd): thermal conductivity 9.77 W/(m K) (along c).", "Measured on LuVO4 (zircon type, I41/amd): thermal conductivity 7.96 W/(m K) (along a)."], "structure": {"origin_choice": 2, "cell": {"a": 4.97, "c": 10.992}, "sites": [["Lu", "4a", 0, 0.25, 0.125], ["V", "4b", 0, 0.25, 0.625], ["O", "16f", 0.1502, 0.006, 0.2938]], "relaxed_in": "r²SCAN", "starting_structure": "a calculated one from the Materials Project"}, "ground_state": {"method": "r²SCAN", "program": "dft", "energy_above_hull_meV_per_atom": 21, "magnetic_order": "none"}, "notes_on_the_results": {"notes": ["The conductivity would be 3% higher without four-phonon scattering, and unchanged in the relaxation-time approximation.", "Our own correction for the longest sound waves, which phono3py's mesh samples poorly, gives 14% of the conductivity.", "A separate calculation of its harmonic spectrum, by frozen waves, found no imaginary mode at its own wavevectors.", "The remaining notes are on the crystal's structure and ground state.", "The crystal lies 21 meV per atom above another structure of this formula, a measured one (COD 9013518) in space group I4_1/amd."]}, "run_times": {"this_property": ["Drawing of randomly displaced supercells: 1 s on 4 vCPUs (AMD EPYC).", "r²SCAN single point, 21 runs (60 atoms): from 8 s to 32 s (both of those: 2×2×2 k-mesh) on 16 vCPUs, summing to 5.8 min.", "r²SCAN single point, 101 runs: from 10 s (48 atoms, 4 k-points) to 1.8 min (60 atoms, 6 k-points) on 4 vCPUs, summing to 48 min.", "r²SCAN DFPT permittivity and Born charges with their ground state (12 atoms, 128 k-points, 128-point k-mesh for the density and further k-points of its own for the field's response): 4 s on 16 vCPUs (AMD EPYC).", "phono3py and FourPhonon, phonon Boltzmann transport with three-phonon scattering and randomly sampled four-phonon processes, after a fit of force constants to given forces (12 atoms, 810 three-phonon q-points): 3.7 min on 16 vCPUs (Intel Xeon).", "Together these used 5.8 vCPU-hours."]}}